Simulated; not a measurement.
{"formula": "SrSn4Te5", "space_group": "Immm", "property": "dielectric response", "method": {"name": "r²SCAN perturbation theory for the field, and r²SCAN+rVV10 finite displacements for the vibrations, at 0 K", "program": "dft", "known_error": "In our tests against measurements, in r²SCAN, electronic permittivities of main-group and closed-shell compounds were typically 4% too high (65 crystals)."}, "notes": ["In our tests on crystals that have gaps under 1.5 eV and no Pb or Bi, the electronic permittivity was up to 40% off.", "The indices and the reflectance, at normal incidence, hold well below the gap and above the vibrations, and the polarisability is by Clausius and Mossotti's relation. A single permittivity is a mean over directions, and the single index and the reflectance follow from the mean electronic permittivity. The principal indices are listed lowest first, and the birefringence is their spread.", "Tensors have x along a and y in the plane of a and b, and a Born tensor is that of the atom at its site's listed position, with a row for each direction of the field. An element's sites are numbered in the structure's order.", "The listed frequencies are harmonic, at Γ and transverse, with each degenerate set given once, and a negative one is imaginary. Stability away from Γ wasn't calculated.", "The remaining notes are on the crystal's structure and ground state.", "The ground state's two gaps alone don't show whether spin–orbit coupling has inverted the bands.", "Without spin–orbit coupling, a narrow gap in r²SCAN+rVV10 of a compound of Sb, Te, Hg or Tl can be too wide as well as too narrow.", "With spin–orbit coupling a gap in r²SCAN+rVV10 is usually too narrow, unless the bands are inverted, so it needn't be nearer the real one than the gap without."], "caution": "Some of these results are doubtful; see the notes after them.", "structure": {"cell": {"a": 4.526, "b": 6.401, "c": 22.737}, "sites": [["Sr", "2a", 0, 0, 0], ["Sn", "4i", 0, 0, 0.2024], ["Sn", "4i", 0, 0, 0.3989], ["Te", "2d", 0.5, 0, 0.5], ["Te", "4j", 0.5, 0, 0.1054], ["Te", "4j", 0.5, 0, 0.3013]], "relaxed_in": "r²SCAN+rVV10", "starting_structure": "a calculated one from the Alexandria database"}, "values": {"static_permittivity": null, "electronic_permittivity": 28.5, "ionic_permittivity": null, "refractive_index": 5.34, "principal_refractive_indices": [4.825, 5.214, 5.912], "birefringence": 1.087, "reflectance_below_the_gap": 0.468, "electronic_polarisability_Å3_per_formula_unit": 70.9, "static_permittivity_tensor": null, "electronic_permittivity_tensor": [[27.2, 0, 0], [0, 35.0, 0], [0, 0, 23.3]], "born_charges_e": [{"site": "Sr", "mean": 2.26, "tensor": [[1.86, 0, 0], [0, 1.38, 0], [0, 0, 3.54]]}, {"site": "Sn1", "mean": 5.94, "tensor": [[6.29, 0, 0], [0, 7.0, 0], [0, 0, 4.54]]}, {"site": "Sn2", "mean": 6.8, "tensor": [[7.06, 0, 0], [0, 6.99, 0], [0, 0, 6.37]]}, {"site": "Te1", "mean": -5.04, "tensor": [[-6.72, 0, 0], [0, -1.8, 0], [0, 0, -6.6]]}, {"site": "Te2", "mean": -5.27, "tensor": [[-4.55, 0, 0], [0, -6.91, 0], [0, 0, -4.35]]}, {"site": "Te3", "mean": -6.08, "tensor": [[-6.36, 0, 0], [0, -6.87, 0], [0, 0, -5.02]]}], "infrared_active_frequencies_cm-1": [-32, -9, 34, 50, 50, 51, 61, 61, 64, 93, 93, 117, 120, 134, 167], "permittivity_that_each_adds": null, "other_optical_frequencies_cm-1": [33, 35, 42, 45, 59, 64, 66, 83, 86, 98, 101, 129], "highest_polar_longitudinal_frequency_cm-1": 169}, "ground_state": {"method": "r²SCAN+rVV10", "program": "dft", "energy_above_hull_meV_per_atom": 28, "magnetic_order": "none"}, "notes_on_the_results": {"notes": ["The least direct gap is only 0.54 eV in r²SCAN+rVV10, whose gaps are usually too narrow, so the electronic permittivity and the figures that grow with it may be too large. In our tests r²SCAN's ε∞ was 7% above measurement in GaAs, but 29% in Cu₂O, whose band edge has d states.", "The static permittivity is too unsure to count as a result. A vibration at Γ is imaginary, at 32i cm⁻¹, so in r²SCAN+rVV10 the crystal would distort, unless zero-point motion or heat holds it. The ions' response holds only at a minimum. Moving the atoms along the vibration at 32i cm⁻¹ would lower the space group to Imm2. From the electrons and the real vibrations alone, the static permittivity would be 36.3 along a, 50.0 along b and 142 along c, with a mean of 76.1. That leaves out a polar vibration that came out imaginary or at zero, so a real crystal's value may be far higher for a field along that vibration's dipole.", "The lowest optical vibration's kinetic energy is 54% Sn and 46% Te, and the highest one's 57% Sr and 42% Te.", "By site, the lowest vibration's kinetic energy is 42% Sn2, 31% Te2, 15% Te3 and 12% Sn1.", "Spin–orbit coupling may invert the bands, and these values, which leave it out, could then be far off.", "The structure's symmetry forbids piezoelectricity."]}, "run_times": {"this_property": ["r²SCAN+rVV10 finite-difference Γ-point phonons with their ground state, 2 runs (10 atoms): 81 s (120 k-points) and 3.5 min (480 k-points) on 16 vCPUs (AMD EPYC).", "r²SCAN DFPT permittivity and Born charges with their ground state (10 atoms, 120 k-points, 540-point k-mesh for the density and further k-points of its own for the field's response): 3.3 min on 16 vCPUs (AMD EPYC).", "Together these used 2.2 vCPU-hours."]}}